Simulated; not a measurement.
{"formula": "ZrCrPt14", "space_group": "P4/mmm", "property": "electric field gradients and quadrupole couplings", "method": {"name": "r²SCAN", "program": "dft", "known_error": "In our tests on 74 crystals, none a known magnet or with a U, 83 quadrupole couplings lay typically 10% from the measured ones, but small ones can be far off, and in four salts with nearly degenerate d orbitals Fe's Mössbauer splittings were mostly 1.6 to 3 times too large."}, "notes": ["Spin–orbit coupling is left out, which can move the gradients at and beside Pt. In our tests it moved some heavy elements' by next to nothing, and Bi's in Bi₂Se₃ by over half.", "The gradients are those of the magnetic state, whose order, uneven filling of the orbitals or slight distortion can give a site a gradient or an asymmetry that the structure's symmetry forbids.", "The remaining notes are on the crystal's structure and ground state.", "r²SCAN puts the magnetic metals Cr, Fe and Co too low in energy beside many of their compounds, so one that has been made can seem unstable, most of all where that element is among its competing phases.", "r²SCAN can give a metal moments that are too large, or that the real one lacks, and can choose the wrong order."], "caution": "Some of these results are doubtful; see the notes after them.", "values": {"sites": null}, "structure": {"cell": {"a": 5.569, "c": 7.97}, "sites": [["Zr", "1a", 0, 0, 0], ["Cr", "1c", 0.5, 0.5, 0], ["Pt", "1b", 0, 0, 0.5], ["Pt", "1d", 0.5, 0.5, 0.5], ["Pt", "2e", 0, 0.5, 0.5], ["Pt", "2f", 0, 0.5, 0], ["Pt", "8r", 0.2522, 0.2522, 0.2459]], "relaxed_in": "r²SCAN", "starting_structure": "a calculated one from the Alexandria database"}, "ground_state": {"method": "r²SCAN", "program": "dft", "energy_above_hull_meV_per_atom": 34, "magnetic_order": "antiferromagnetic"}, "notes_on_the_results": {"notes": ["The gradients are for atoms at rest. Vzz is the tensor's principal value of largest size, in 10²¹ V/m², and η its asymmetry. A site's number counts its element's sites in the structure's order. None is given as a value, since a gradient at Pt didn't settle.", "At Pt1, Vzz = −2.65 along c and η = 0. A coarser mesh of k-points changes it by 10%.", "At Pt2, Vzz = −4.27 along c and η = 0. A coarser mesh of k-points changes it by 14%.", "The gradient at Pt3 didn't settle, since its Vzz of about +2.74 changes by 0.81 on a coarser mesh of k-points.", "At Pt4, Vzz = +13.9 at right angles to c (towards a neighbouring Zr) and η = 0.56.", "At Pt5, Vzz = −1.66 at right angles to c and η = 0.54. A coarser mesh of k-points changes it by 10%.", "By Löwdin's projections, Pt1's d orbitals hold 9.00 electrons, and dxy + dx²−y² − (dxz + dyz)/2 − dz² is −0.09, with z along the axis of Vzz; Pt2's d orbitals hold 9.06 electrons, and dxy + dx²−y² − (dxz + dyz)/2 − dz² is −0.12, with z along the axis of Vzz; Pt4's d orbitals hold 8.95 electrons, and dxy + dx²−y² − (dxz + dyz)/2 − dz² is +0.01, with z along the axis of Vzz. These counts move charge from anions to cations, so they compare only between sites with like neighbours, and to about 0.03 electron. A positive imbalance makes Vzz more positive, but uneven p orbitals, which aren't counted, often outweigh it.", "Vzz at other sites: Zr −2.19, Cr +1.76.", "At another element's site that isn't called unsure, a coarser mesh of k-points may change the gradient by up to a quarter, or by 0.04 × 10²¹ V/m² where it is small."]}, "run_times": {"this_property": ["r²SCAN single point with electric field gradients, 2 runs (32 atoms, spin-polarised, 800 eV cutoff): 73 s (196 k-points) and 2.5 min (128 k-points) on 16 vCPUs.", "r²SCAN single point (32 atoms, 432 k-points, spin-polarised): 5.3 min on 16 vCPUs (Intel Xeon).", "Together these used 2.4 vCPU-hours."]}}